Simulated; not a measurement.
{"formula": "Mg2NiIn", "space_group": "P6_3/mmc", "property": "electric field gradients and quadrupole couplings", "method": {"name": "r²SCAN", "program": "our DFT code", "known_error": "In our tests on 74 crystals, 83 quadrupole couplings of various elements lay typically 10% from the measured ones, and within 25% four times in five, though small ones can be far off."}, "notes": ["The gradients are for atoms at rest. Vzz is the tensor's principal value of largest size. A coupling is the size of eQVzz/h, for the isotope's tabulated quadrupole moment Q (Stone, IAEA, INDC(NDS)-0833, 2021).", "Spin–orbit coupling is left out, which can move the gradients at and beside In. In our tests it moved some heavy elements' by next to nothing, and Bi's in Bi₂Se₃ by over half.", "The gradient at Ni is less sure than the known error says. In our repeats of gradients over 0.3 × 10²¹ V/m² that passed our other checks, our DFT code's and VASP's sizes differed by over a quarter at 17 of 48 sites of Ni and 12 of 44 of Ir, against 4% of all others."], "caution": "Some of these results are doubtful; see the notes after them.", "structure": {"cell": {"a": 4.485, "c": 8.423}, "sites": [["Mg", "4f", "1/3", "2/3", 0.577], ["Ni", "2c", "1/3", "2/3", 0.25], ["In", "2b", 0, 0, 0.25]], "relaxed_in": "r²SCAN", "starting_structure": "a calculated one from the Open Quantum Materials Database"}, "values": {"sites": {"Mg": {"Vzz_1e21_V_per_m2": -0.69, "asymmetry": 0.0, "isotope": "25Mg", "quadrupole_coupling_size_MHz": 3.33, "highest_NQR_line_MHz": 1.0}, "Ni": {"Vzz_1e21_V_per_m2": -0.46, "asymmetry": 0.0, "isotope": "61Ni", "quadrupole_coupling_size_MHz": 1.8, "highest_NQR_line_MHz": 0.898}, "In": {"Vzz_1e21_V_per_m2": 22.7, "asymmetry": 0.0, "Vzz_axis": "along c", "isotope": "115In", "quadrupole_coupling_size_MHz": 423, "highest_NQR_line_MHz": 70.5}}}, "ground_state": {"method": "r²SCAN", "program": "our DFT code", "energy_above_hull_meV_per_atom": 3, "magnetic_order": "none"}, "notes_on_the_results": {"notes": ["By Löwdin's projections, In's p orbital along the axis of Vzz holds 0.92 electrons, and the two across it 1.15 each on average. These counts move charge from anions to cations, so they compare only between sites with like neighbours, and to about 0.03 electron. In our tests such counts followed large changes of a gradient, but not always those of about 10%.", "At Mg and Ni, a coarser mesh of k-points may change the gradient by up to a quarter, or by 0.04 × 10²¹ V/m² where it is small."]}, "run_times": {"this_property": ["Our DFT code, r²SCAN single point with electric field gradients (8 atoms, 3,240 k-points): 11 s on 16 vCPUs (AMD EPYC).", "Our DFT code, r²SCAN single point with electric field gradients (8 atoms, 1,568 k-points): 26 s on 4 vCPUs (AMD EPYC).", "Our DFT code, r²SCAN single point (8 atoms, 726 k-points): 16 s on 4 vCPUs (AMD EPYC).", "Together these used 5.7 vCPU-minutes."]}}